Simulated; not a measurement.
{"formula": "YWN3", "space_group": "C2/c", "property": "refractive index and optical absorption", "method": {"name": "r²SCAN by independent particles, moved to HSE06's gap, without excitons, local fields, phonons or spin–orbit coupling", "program": "dft", "known_error": "In our tests on 54 crystals with direct gaps over 1.2 eV, it missed the refractive index measured below the gap by 3% on average, while Abbe numbers were about a quarter too high, and absorption near the edge was often only half the measured."}, "notes": ["If p, d or f levels of W form a band edge, spin–orbit coupling mixes them, which can brighten a weak or forbidden transition, though not one that parity forbids, and can shrink the spread between polarisations.", "The onsets share the error of HSE06's gap. In our tests on 150 semiconductors to which it gave 1 to 4 eV, HSE06 missed the measured gap by 0.3 eV on average, and was up to about 1 eV too narrow in ionic ones.", "Coordinates of k are in the reciprocal axes of the conventional cell.", "The remaining notes are on the crystal's structure and ground state.", "The gap in r²SCAN is typically 20 to 30% too narrow, by our tests."], "values": {"refractive_index_at_long_wavelengths": 2.53, "electronic_permittivity": 6.41, "refractive_index_at_589_nm": 2.68, "refractive_index_at_589_nm_by_polarisation": {"at 23° from a": 2.63, "along b": 2.66, "at 45° from c": 2.75}, "birefringence_at_long_wavelengths": 0.104, "birefringence_at_589_nm": 0.114, "abbe_number": 13, "onset_of_direct_absorption_at_1_per_μm_eV": 3.56, "onset_above_band_gap_eV": 0.17, "onset_of_direct_absorption_at_10_per_μm_eV": 3.68, "direct_absorption_at_589_nm_per_μm": 0, "efficiency_of_an_ideal_solar_cell_0.5_μm_thick_by_direct_absorption_percent": 1.0}, "structure": {"cell": {"a": 10.995, "b": 9.486, "c": 6.237, "beta": 111.23}, "sites": [["Y", "4e", 0, 0.0893, 0.25], ["Y", "4e", 0, 0.7059, 0.25], ["W", "8f", 0.209, 0.4093, 0.2321], ["N", "8f", 0.1112, 0.1097, 0.6535], ["N", "8f", 0.1329, 0.2418, 0.154], ["N", "8f", 0.143, 0.501, 0.4436]], "relaxed_in": "r²SCAN", "starting_structure": "a calculated one from the Materials Project"}, "ground_state": {"method": "r²SCAN", "program": "dft", "energy_above_hull_meV_per_atom": 0, "magnetic_order": "none"}, "notes_on_the_results": {"notes": ["Every transition is moved up by 0.68 eV, which makes the least direct gap 3.55 eV, as in HSE06. The band gap in HSE06 is 3.39 eV, and without phonons nothing is absorbed between the two.", "The transition across r²SCAN's least direct gap, at a point near k = (0, 0.37, 0), is weak: its Kane energy 2|p|²/m is 0.59 eV, as a mean over polarisations. The first transition at that point whose mean Kane energy is 1 eV or more lies 0.41 eV higher.", "Some polarisation reaches 1 per μm at 3.55 eV, and at 3.63 eV all of them do, a spread of 0.08 eV.", "Up to 11 eV, the mean ε₂, smoothed, has peaks of 7.0 at 4.6 eV and 7.8 at 5.4 eV."]}, "run_times": {"this_property": ["HSE06 single point with band energies (20 atoms, 36 k-points, bands at 7 k-points): 7.6 min on 16 vCPUs (Intel Xeon).", "r²SCAN single point with independent-particle optics, 2 runs (20 atoms, 60 k-points): 42 s (1 k-point for the optics, 73 empty bands) and 12 min (104 empty bands) on 4 vCPUs (Intel Xeon).", "Together these used 2.9 vCPU-hours."]}}